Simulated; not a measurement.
{"formula": "Eu3Rh2H12", "space_group": "P-3m1", "property": "magnetocrystalline anisotropy and orbital moments", "method": {"name": "r²SCAN with spin–orbit coupling, by second variation with a local stand-in for r²SCAN's exchange–correlation kernel in the spins' response", "program": "dft", "known_error": "On insulators of Gd and Eu in our tests, the results that passed our checks missed the measured anisotropy by up to 0.4 meV for each such atom."}, "notes": ["The finest k-mesh has 1,944 points, with 110 empty bands and a smearing of 0.1 eV.", "An element's sites are numbered as they come in the structure.", "The remaining notes are on the crystal's structure and ground state.", "r²SCAN can make the volume of a compound of divalent Eu 5% too small.", "r²SCAN puts europium's filled 4f states too high, so the real gap may be much wider than r²SCAN's.", "r²SCAN can choose the wrong magnetic order, or give one to a crystal that really has none."], "caution": "Some of these results are doubtful; see the notes after them.", "values": {"anisotropy_constant_MJ_per_m3": null}, "structure": {"cell": {"a": 5.063, "c": 8.431}, "sites": [["Eu", "1a", 0, 0, 0], ["Eu", "2d", "1/3", "2/3", 0.3628], ["Rh", "2d", "1/3", "2/3", 0.7517], ["H", "6i", 0.1775, 0.8225, 0.6377], ["H", "6i", 0.4852, 0.5148, 0.868]], "relaxed_in": "r²SCAN", "starting_structure": "a guess, made by putting other elements into another crystal's structure, and relaxing or resizing it with learned potentials"}, "ground_state": {"method": "r²SCAN", "program": "dft", "energy_above_hull_meV_per_atom": 0, "magnetic_order": "ferromagnetic"}, "notes_on_the_results": {"notes": ["None of the figures below is given as a value, since in r²SCAN Eu's f shell has an orbital moment of 0.43 μB against its spin, so it isn't just half filled, and semilocal functionals misjudge f levels that lie so near the Fermi level.", "Spin–orbit coupling is added to the collinear state by second variation. In r²SCAN the spin moments within atomic spheres are Eu1 6.83, Eu2 6.67, Rh 0.03 μB. The net spin moment gives μ₀M = 1.31 T.", "The easy axis comes out as c. Spins at right angles to it, along a, cost 1.97 meV per magnetic atom more, so K = 5.05 MJ/m³, to within about 0.67 from the k-points and their smearing.", "Orbital moments within atomic spheres, in second variation, with the spins along c and then along a, and positive where parallel to the atom's spin: Eu1 −0.048 and −0.040; Eu2 −0.430 and −0.383; Rh 0.004 and 0.003 μB.", "Nor is the anisotropy settled, since in the self-consistent runs with spin–orbit coupling it has next to no gap."]}, "run_times": {"this_property": ["r²SCAN single point with force-theorem magnetic anisotropy, 2 runs (17 atoms, 243 k-points, spin-polarised): 16 s and 2.2 min (1,944-point k-mesh for the non-self-consistent bands) on 16 vCPUs (AMD EPYC).", "pymatgen, Ewald sums of magnetic dipoles: 2 s on 4 vCPUs (Intel Xeon).", "r²SCAN+SOC single point (17 atoms, 1,944 k-points): 6.6 min on 16 vCPUs (Intel Xeon).", "Together these used 2.4 vCPU-hours."]}}